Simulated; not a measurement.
{"formula": "Mg3MnSe4", "space_group": "P2/c", "property": "magnetic ground state among collinear orders", "method": {"name": "r²SCAN", "program": "dft", "known_error": "On insulators without a U in our tests, it told rightly whether a magnet has a net moment or is an antiferromagnet in 124 of 135, missed measured ordered moments by 0.4 μB on average, and gave an order to 9 of 22 that really have none. Its competing phases and elements may have used any of our builds. Put on one zero, their energies agreed within 0.13 meV per atom in nine of ten, but about one magnetic run in fifty ended in another state."}, "notes": ["The moments are spins alone, and a site's is that within a sphere whose radius is about 0.4 of its atom's shortest bond.", "A label such as Se2 counts that element's sites, in the structure's order."], "caution": "Some of these results are doubtful; see the notes after them.", "values": {"magnetic_order": "antiferromagnetic", "kind_of_order_is_decided_in_this_method": true, "net_moment_μB_per_formula_unit": 0.0, "site_moments_μB": {"Mn": [4.45, -4.45], "Se2": [0.04, -0.04]}, "list_of_orders": [{"order": "the ground state's order (spins opposed in none of the Mn–Mn pairs at 3.87 Å and 3/4 at 6.69 Å)", "energy_meV_per_magnetic_atom": -10.4}, {"order": "spins opposed in half of the Mn–Mn pairs at 3.87 Å and half at 6.69 Å", "energy_meV_per_magnetic_atom": -9.8}, {"order": "spins opposed in all of the Mn–Mn pairs at 3.87 Å and 1/4 at 6.69 Å", "energy_meV_per_magnetic_atom": -9.2}, {"order": "spins opposed in none of the Mn–Mn pairs at 3.87 Å and half at 6.69 Å", "energy_meV_per_magnetic_atom": -6.6}, {"order": "parallel spins", "energy_meV_per_magnetic_atom": 0}]}, "structure": {"cell": {"a": 6.693, "b": 7.734, "c": 6.694, "beta": 109.42}, "sites": [["Mg", "2e", 0, 0.1248, 0.25], ["Mg", "2e", 0, 0.6254, 0.25], ["Mg", "2f", 0.5, 0.3747, 0.25], ["Mn", "2f", 0.5, 0.8747, 0.25], ["Se", "4g", 0.2504, 0.3746, 0.5005], ["Se", "4g", 0.2512, 0.1243, 0.9999]], "relaxed_in": "r²SCAN", "starting_structure": "a calculated one from the Alexandria database"}, "ground_state": {"method": "r²SCAN", "program": "dft", "energy_above_hull_meV_per_atom": 25}, "notes_on_the_results": {"notes": ["By their coarse meshes of k-points, the list's energies can be several meV off.", "Another structure of this formula, one built by analogy with a form of Cd₃MnSe₄, in space group Pmn2_1, lies 17 meV per atom below the crystal.", "Spins are parallel out to 3.87 Å, and opposed in 3/4 of the Mn–Mn pairs at 6.69 Å and in all at 7.73 Å. The spins form (110) layers 1.2 to 3.7 Å apart, two up and two down.", "This is the lowest state found from ten collinear starts. The list's distances and energies, per Mn, are from rougher runs with fewer k-points, on the structure relaxed from parallel spins. With the full k-points, and relaxed only where that promised a gain, this state lies 10.4 meV per Mn below parallel spins. Relaxing this order promised next to no gain, so its structure is the one to which the parallel start relaxed. The list leaves out further states, from −6.6 up.", "Without a U, the gap in r²SCAN of a compound with moments on an open d shell can be several times too narrow."]}}